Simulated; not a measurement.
{"series": "Core levels of the products of the adsorption of oxidants on 4H-SiC(0001), with one H on each top Si atom", "what_changes": "the oxidant", "about": "These values are gathered from the members' own records, and the series may have further members that aren't given here. A pair of members is compared in the methods that have both. The methods disagree on it if two put it in opposite orders, each by more than any stated margin, and it's otherwise too close to tell if one is within that margin. Signs are counted likewise. A percentage is null where the mean size is within the margin. Agreement between methods doesn't show that they're right.", "quantities": [{"quantity": "O 1s binding energy from the clean face's vacuum level, in eV", "methods_and_checks": ["Plane-wave PAW DFT in VASP 6.6.1, as the difference of total energies with and without a core hole, corrected on a surface for the hole's periodic images. Each functional takes the same structure, which r²SCAN+rVV10 in our DFT code relaxed, mostly from a learned potential's proposal. Each element's binding energies are tied to one measured line, so the functionals' agreement on their size shows little, and it's their changes between members that test them. The runs have a frozen core, and on our test molecules r²SCAN's 2p shifts of Al, Si, P and S were on average 6 to 7% larger than all-electron PySCF's, by up to 0.6 eV, and some metals' were off by as large a share or more. A small shift whose initial- and final-state parts nearly cancel can be off by a larger one. A member with unlike atoms of an element gives the sort that its note names. Unless the quantity names an element, that atom can be of another element from one member to the next, as the one that binds comes first. Outside metals each face has its own zero, its vacuum level, so a change of binding energy between faces includes that of their potentials, and spectra wouldn't show it as it stands. Members can differ in their site and coverage, and their own records have the known errors."], "members": [{"member": "H2O2", "note": "1s of O in OH, bonded to H, and to Si of the surface", "r²SCAN": 536.6, "HSE06": 536.51, "PBEsol": 536.56}, {"member": "O2", "note": "1s of O in OH, bonded to H, and to Si of the surface; the mean of 1 at 537.01 and 1 at 537.65 in r²SCAN", "r²SCAN": 537.33, "HSE06": 537.23, "PBEsol": 537.28}, {"member": "O3", "note": "1s of O in HO2, bonded to O, and to Si of the surface; its own record has a doubt. Its energy was slow to settle, probably as electrons drifted into a level that the hole pulls down, so every functional's value may include some or all of that transfer.", "r²SCAN": 538.17, "HSE06": 538.25, "PBEsol": 538.2}, {"member": "N2O", "note": "1s of O in OH, bonded to H, and to Si of the surface", "r²SCAN": 537.18, "HSE06": 537.1, "PBEsol": 537.12}], "agreement": {"margin": 0.1, "all methods": {"on_each_member's_sign": {"agree": 4, "disagree": 0}, "on_each_pair's_order": {"agree": 6, "disagree": 0}}, "HSE06 against r²SCAN": {"on_each_member's_sign": {"agree": 4, "disagree": 0}, "on_each_pair's_order": {"agree": 6, "disagree": 0}, "mean_difference": -0.0475, "mean_absolute_difference_as_percent_of_the_mean_size": 0.0, "mean_absolute_difference_in_changes_between_members_as_percent_of_their_mean_size": 11.3}, "PBEsol against r²SCAN": {"on_each_member's_sign": {"agree": 4, "disagree": 0}, "on_each_pair's_order": {"agree": 6, "disagree": 0}, "mean_difference": -0.03, "mean_absolute_difference_as_percent_of_the_mean_size": 0.0, "mean_absolute_difference_in_changes_between_members_as_percent_of_their_mean_size": 5.8}}}, {"quantity": "shift of the named atom's line from the free molecule's, in eV", "methods_and_checks": ["Plane-wave PAW DFT in VASP 6.6.1, as the difference of total energies with and without a core hole, corrected on a surface for the hole's periodic images. Each functional takes the same structure, which r²SCAN+rVV10 in our DFT code relaxed, mostly from a learned potential's proposal. Each element's binding energies are tied to one measured line, so the functionals' agreement on their size shows little, and it's their changes between members that test them. The runs have a frozen core, and on our test molecules r²SCAN's 2p shifts of Al, Si, P and S were on average 6 to 7% larger than all-electron PySCF's, by up to 0.6 eV, and some metals' were off by as large a share or more. A small shift whose initial- and final-state parts nearly cancel can be off by a larger one. A member with unlike atoms of an element gives the sort that its note names. Unless the quantity names an element, that atom can be of another element from one member to the next, as the one that binds comes first. Outside metals each face has its own zero, its vacuum level, so a change of binding energy between faces includes that of their potentials, and spectra wouldn't show it as it stands. Members can differ in their site and coverage, and their own records have the known errors."], "members": [{"member": "H2O2", "note": "1s of O in OH, bonded to H, and to Si of the surface; counted from free H2O2's O bonded to H and O", "r²SCAN": -4.28, "HSE06": -4.38, "PBEsol": -4.41}, {"member": "O3", "note": "1s of O in HO2, bonded to O, and to Si of the surface; counted from free O3's O bonded to O; its own record has a doubt. Its energy was slow to settle, probably as electrons drifted into a level that the hole pulls down, so every functional's value may include some or all of that transfer.", "r²SCAN": -3.58, "HSE06": -3.5, "PBEsol": -3.57}, {"member": "N2O", "note": "1s of O in OH, bonded to H, and to Si of the surface; counted from free N2O's O bonded to N", "r²SCAN": -4.63, "HSE06": -4.59, "PBEsol": -4.7}], "agreement": {"margin": 0.1, "all methods": {"on_each_member's_sign": {"agree": 3, "disagree": 0}, "on_each_pair's_order": {"agree": 3, "disagree": 0}}, "HSE06 against r²SCAN": {"on_each_member's_sign": {"agree": 3, "disagree": 0}, "on_each_pair's_order": {"agree": 3, "disagree": 0}, "mean_difference": 0.00667, "mean_absolute_difference_as_percent_of_the_mean_size": 1.8, "mean_absolute_difference_in_changes_between_members_as_percent_of_their_mean_size": 17.1}, "PBEsol against r²SCAN": {"on_each_member's_sign": {"agree": 3, "disagree": 0}, "on_each_pair's_order": {"agree": 3, "disagree": 0}, "mean_difference": -0.0633, "mean_absolute_difference_as_percent_of_the_mean_size": 1.7, "mean_absolute_difference_in_changes_between_members_as_percent_of_their_mean_size": 13.3}}}, {"quantity": "shift from the substrate's own line, of a surface atom that the species has changed, in eV", "methods_and_checks": ["Plane-wave PAW DFT in VASP 6.6.1, as the difference of total energies with and without a core hole, corrected on a surface for the hole's periodic images. Each functional takes the same structure, which r²SCAN+rVV10 in our DFT code relaxed, mostly from a learned potential's proposal. Each element's binding energies are tied to one measured line, so the functionals' agreement on their size shows little, and it's their changes between members that test them. The runs have a frozen core, and on our test molecules r²SCAN's 2p shifts of Al, Si, P and S were on average 6 to 7% larger than all-electron PySCF's, by up to 0.6 eV, and some metals' were off by as large a share or more. A small shift whose initial- and final-state parts nearly cancel can be off by a larger one. A member with unlike atoms of an element gives the sort that its note names. Unless the quantity names an element, that atom can be of another element from one member to the next, as the one that binds comes first. Outside metals each face has its own zero, its vacuum level, so a change of binding energy between faces includes that of their potentials, and spectra wouldn't show it as it stands. Members can differ in their site and coverage, and their own records have the known errors."], "members": [{"member": "H2O2", "note": "2p3/2 of surface Si bonded to 3 C, and to O of the species", "r²SCAN": 0.28, "HSE06": 0.27, "PBEsol": 0.23}, {"member": "O2", "note": "2p3/2 of surface Si bonded to 3 C, and to O of the species", "r²SCAN": 0.31, "HSE06": 0.3, "PBEsol": 0.27}, {"member": "O3", "note": "2p3/2 of surface Si bonded to 3 C, and to O of the species", "r²SCAN": 0.29, "HSE06": 0.28, "PBEsol": 0.25}, {"member": "N2O", "note": "2p3/2 of surface Si bonded to 3 C, and to O of the species", "r²SCAN": 0.37, "HSE06": 0.36, "PBEsol": 0.32}], "agreement": {"margin": 0.1, "all methods": {"on_each_member's_sign": {"agree": 4, "disagree": 0}, "on_each_pair's_order": {"agree": 0, "disagree": 0, "too_close_to_tell": 6}}, "HSE06 against r²SCAN": {"on_each_member's_sign": {"agree": 4, "disagree": 0}, "on_each_pair's_order": {"agree": 0, "disagree": 0, "too_close_to_tell": 6}, "mean_difference": -0.01, "mean_absolute_difference_as_percent_of_the_mean_size": 3.2, "mean_absolute_difference_in_changes_between_members_as_percent_of_their_mean_size": null}, "PBEsol against r²SCAN": {"on_each_member's_sign": {"agree": 4, "disagree": 0}, "on_each_pair's_order": {"agree": 0, "disagree": 0, "too_close_to_tell": 6}, "mean_difference": -0.045, "mean_absolute_difference_as_percent_of_the_mean_size": 14.4, "mean_absolute_difference_in_changes_between_members_as_percent_of_their_mean_size": null}}}]}